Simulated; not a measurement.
{"formula": "Nb2O5", "space_group": "C2/c", "property": "a dopant's or impurity's charge states, levels and formation energy", "of": {"defect": "interstitial Al"}, "series": ["Guests between the atoms in Nb2O5 (C2/c)", "Al between the atoms in different crystals"], "results": {"r²SCAN": {"method": {"name": "r²SCAN supercell at one k-point, searched from several starting structures in PBEsol, corrected for its size, and set against HSE06's band edges, with the energies of the states that are stable or nearly so from a larger supercell of 168 atoms", "program": "VASP 6.6.1 for the supercells and the alignment of the band edges, and our DFT code for the host's permittivities, gap in HSE06 and competing phases, with our own scripts for the search, the relaxations and the size correction", "known_error": "As it's run here, against 10 measured levels of interstitials (all in Si or Ge), this method was 0.08 eV off on average, or 7% of the gap (18% at worst), where guessing mid-gap is 27% off. Any that it didn't find in the gap (2) count as at its edge. That passed our mark. The tests of the method as it's run here weren't blind: the calculation, and our rules for which values count, were refined after results on those cases had been seen, though nothing was fitted to them. Formation energies were checked only for 8 interstitial 3d metals in Si, and were 0.43 eV (16%) from measured ones on average, and mostly too low.", "formation_energies": "They are VASP's, all raised by 0.19 eV, which is our DFT code's difference from it on single points at a charge of +3, each with its own elements. That is because VASP's PAW files here are lighter."}, "values": {"host_band_gap_in_HSE06_eV": 4.06, "stable_charges": [3, 2, 1], "further_charges_may_be_stable": true, "transition_levels": [{"charges": "+3/+2", "rests_on": "the carrier's orbital in the distorted cell without it, which avoids self-interaction", "above_valence_band_eV": 3.45, "below_conduction_band_eV": 0.61, "kind": "electron localised at the defect"}, {"charges": "+2/+1", "above_valence_band_eV": null, "below_conduction_band_eV": null}], "formation_energy_with_fermi_level_at_valence_band_top_eV": {"+3": -9.35, "+2": -5.9, "+1": null}, "formation_energy_with_fermi_level_in_mid_gap_eV": -3.26, "growth_for_these_energies": {"favours_the_defect": "most", "chemical_potentials_from_elements_at_0_K_eV": {"Al": -3.64}, "in_equilibrium_with": ["solid Nb₁₂O₂₉ from the Materials Project", "solid AlNbO₄ from the Materials Project"]}, "unpaired_electrons": {"+3": 0, "+2": 1}, "capture_of_a_carrier": {"charge_before": 2, "captures": "hole", "zero_phonon_line_eV": 3.45, "relaxation_energy_eV": 0.73, "mean_phonon_energy_meV": 84, "huang_rhys_factor": 8.7, "classical_barrier_to_nonradiative_capture_eV": 2.54, "emission_peak_if_radiative_eV": 2.72, "emission_width_at_300_K_eV": 0.61}}, "bader_charges": {"method": "Bader's partition of r²SCAN's density in our DFT code, on VASP's structures and spins, in units of e. They are usually much smaller than formal charges.", "by_the_cell's_charge": {"+3": {"guest": 2.6, "nearest_neighbours": [{"element": "O", "count": 6, "mean_charge": -1.31, "in_the_perfect_crystal": -1.12}]}}}, "second_code": {"method": "Our DFT code repeated the stable states in r²SCAN as single points on VASP's structures and spins, with its own PAW files and its own energies of the elements. It then searched each for a lower electronic state, with the spin free and the atoms held. The structures, the band edges, any change in a larger supercell and any hydrogen-like estimate are taken from the first calculation, so those aren't checked. For a localised carrier only the closed shell at its structure was repeated, since its energy is taken from that.", "levels_above_valence_band": {"(+3/+2)": {"VASP_eV": 3.45, "dft_eV": 3.51, "difference_as_percent_of_the_gap": 1.3}}, "formation_energy_from_the_elements_in_mid_gap": {"VASP_eV": -7.09, "dft_eV": -6.91, "difference_as_percent": 2.7}, "search_by_charge": {"+3": "It found no state more than 0.05 eV lower."}}}, "HSE06": {"method": {"name": "HSE06 supercell at one k-point, with the atoms relaxed from where r²SCAN left them after a search in PBEsol, and corrected for its size, with r²SCAN's changes of energy in a larger supercell of 168 atoms", "program": "Our DFT code, after the semilocal runs in VASP 6.6.1, with our own scripts for the search, the relaxations and the size correction", "known_error": "As it's run here, against 9 measured levels of interstitials (all in Si or Ge), this method was 0.13 eV off on average, or 12% of the gap (28% at worst), where guessing mid-gap is 26% off. Any that it didn't find in the gap (2) count as at its edge. That missed our pass mark, since it lacked over a fifth of the levels. It gave no value for 1 more. The tests of the method as it's run here weren't blind: the calculation, and our rules for which values count, were refined after results on those cases had been seen, though nothing was fitted to them."}, "values": {"host_band_gap_eV": 4.08, "stable_charges": null, "transition_levels": [{"charges": "+3/+2", "above_valence_band_eV": 3.61, "below_conduction_band_eV": 0.48}, {"charges": "+2/+1", "above_valence_band_eV": null, "below_conduction_band_eV": null}, {"charges": "+1/0", "above_valence_band_eV": null, "below_conduction_band_eV": null}], "capture_of_a_carrier": {"charge_before": 2, "captures": "hole", "zero_phonon_line_eV": 3.61, "relaxation_energy_eV": 0.96, "mean_phonon_energy_meV": 87, "huang_rhys_factor": 11.1, "classical_barrier_to_nonradiative_capture_eV": 1.82, "emission_peak_if_radiative_eV": 2.64, "emission_width_at_300_K_eV": 0.7}}, "second_code": {"method": "For a random sample, VASP repeated this study in HSE06 with its own PAW files, from the same structures of r²SCAN's, which it relaxed. It shares the host's gap, the step from the supercell's k-point to the valence-band top, the permittivity and r²SCAN's changes in a larger supercell. It tried only the spins that r²SCAN had, and made no search for a lower state.", "levels_above_valence_band": {"(+3/+2)": {"dft_eV": 3.61, "VASP_eV": 3.44, "difference_as_percent_of_the_gap": -3.9}}, "formation_energy_from_the_elements_in_mid_gap": {"dft_eV": -6.85, "VASP_eV": -6.95, "difference_as_percent": -1.4}}}, "DD-RSH-CAM": {"method": {"name": "DD-RSH-CAM supercell at one k-point, with the atoms relaxed from where r²SCAN left them after a search in PBEsol, and corrected for its size, with r²SCAN's changes of energy in a larger supercell of 168 atoms", "program": "Our DFT code, after the semilocal runs in VASP 6.6.1, with our own scripts for the search, the relaxations and the size correction", "known_error": "As it's run here, against 9 measured levels of interstitials (all in Si or Ge), this method was 0.23 eV off on average, or 20% of the gap (54% at worst), and mostly too high, where guessing mid-gap is 26% off. Any that it didn't find in the gap (2) count as at its edge. That missed our pass mark, since it lacked over a fifth of the levels. It gave no value for 1 more. The tests of the method as it's run here weren't blind: the calculation, and our rules for which values count, were refined after results on those cases had been seen, though nothing was fitted to them."}, "values": {"host_band_gap_eV": 4.82, "stable_charges": null, "transition_levels": [{"charges": "+3/+2", "above_valence_band_eV": 4.03, "below_conduction_band_eV": 0.78}, {"charges": "+2/+1", "above_valence_band_eV": null, "below_conduction_band_eV": null}, {"charges": "+1/0", "above_valence_band_eV": null, "below_conduction_band_eV": null}], "capture_of_a_carrier": {"charge_before": 2, "captures": "hole", "zero_phonon_line_eV": 4.03, "relaxation_energy_eV": 1.05, "mean_phonon_energy_meV": 88, "huang_rhys_factor": 12.0, "classical_barrier_to_nonradiative_capture_eV": 2.11, "emission_peak_if_radiative_eV": 2.98, "emission_width_at_300_K_eV": 0.74}}, "second_code": {"method": "For a random sample, VASP repeated this study in DD-RSH-CAM with its own PAW files, from the same structures of r²SCAN's, which it relaxed. It shares the host's gap, the step from the supercell's k-point to the valence-band top, the permittivity and r²SCAN's changes in a larger supercell. It tried only the spins that r²SCAN had, and made no search for a lower state.", "levels_above_valence_band": {"(+3/+2)": {"dft_eV": 4.03, "VASP_eV": 3.85, "difference_as_percent_of_the_gap": -3.8}}}}}, "agreement": "This defect has no settled list of stable charges in HSE06 or DD-RSH-CAM, so the functionals aren't compared on those, or on whether it has donor or acceptor levels. The one level that can be compared is (+3/+2): r²SCAN, HSE06 and DD-RSH-CAM put it 85%, 88% and 84% of the way up their gaps, and differ by 4% of the gap. Levels that aren't settled in r²SCAN, HSE06 and DD-RSH-CAM are left out of this comparison, and may differ more. These results aren't independent: the hybrids start from r²SCAN's structures and spins, or from each other's, and try no other charge, and r²SCAN takes HSE06's band edges.", "formation_energy_from_the_elements_in_mid_gap": {"about": "The guest comes from its element at 0 K, and any atom that it replaces returns to its own, so no compound limits their chemical potentials. The Fermi level is in the middle of HSE06's gap, and each method has its own lowest charge there. The elements have r²SCAN's structures and magnetic orders in each method, but for weak moments and moves worth under 0.05 eV, and any change that r²SCAN found in a larger supercell is added in each. Unless it's noted otherwise, the r²SCAN and rev-vdW-DF2 values are VASP's, shifted by our DFT code's difference from it on single points in r²SCAN. The HSE06 value comes from the same code and supercells as its levels, with no dispersion forces. The rev-vdW-DF2 value comes from single points in VASP on r²SCAN's structures and spins, at each charge within 0.5 eV of the lowest in r²SCAN. HSE06's and rev-vdW-DF2's formation energies haven't been checked against measurements.", "r²SCAN": {"program": "VASP, shifted towards our DFT code", "charge": 3, "energy_eV": -6.91}, "HSE06": {"program": "our DFT code", "charge": 3, "energy_eV": -6.85, "by_charge_with_fermi_level_at_valence_band_top_eV": {"+3": -12.98, "+2": -9.37}}, "rev-vdW-DF2": {"program": "VASP, shifted towards our DFT code", "charge": 3, "energy_eV": -6.33}, "agreement": {"on_the_sign": "they agree", "spread_eV": 0.58, "spread_as_percent_of_the_mean_size": 9}}, "explaining_quantities": {"about": "These are for the first supercell, and the charges that came out stable, except those whose energy is only an estimate. Each functional relaxes from the last one's structure, and stops once it's predicted to gain under 8 meV more (16 in r²SCAN, after its first step), so distances may be a few hundredths of an Å off its own minimum, or still the last one's. One k-point can split bonds that should be equal, by as much as 6% for a soft centre in a narrow gap, and so a splitting of that size doesn't show a real distortion. A guest's move off its site may be false too. Orbitals are Kohn–Sham ones at the supercell's one k-point, which misses the band edges, and count from that functional's own valence-band top with no correction for the cell's charge, so they aren't transition levels. The nearest atoms needn't all be bonded.", "host_band_edges_on_r²SCAN's_structure_with_the_mean_potentials_aligned": {"r²SCAN": {"valence_band_top_eV": 0.0, "conduction_band_bottom_eV": 3.01}, "HSE06": {"valence_band_top_eV": -0.7, "conduction_band_bottom_eV": 3.36}}, "host_static_permittivity_in_r²SCAN_principal_values": [17.1, 30.3, 58.0], "r²SCAN": {"moments_and_shares": "within VASP's atomic spheres", "by_charge": {"+3": {"nearest_atoms_Å": {"O": [1.82, 1.83, 1.87, 1.9, 1.99, 1.99]}, "largest_move_of_a_host_atom_Å": 0.3, "the_cell's_moment_μB": 0, "highest_filled_orbital": {"eV": -0.13, "percent_on_the_guest": 0}, "lowest_empty_orbital": {"eV": 3.11, "percent_on_the_guest": 0}}, "+2": {"nearest_atoms_Å": {"O": [1.83, 1.84, 1.84, 1.9, 1.96, 2.04]}, "largest_move_of_a_host_atom_Å": 0.31, "percent_of_the_trapped_carrier_on_the_guest": 1}}}, "HSE06": {"moments_and_shares": "Hirshfeld's and Voronoi's, in our DFT code", "by_charge": {"+3": {"is_settled": false, "nearest_atoms_Å": {"O": [1.86, 1.87, 1.88, 1.89, 1.96, 2.0]}, "largest_move_of_a_host_atom_Å": 0.3, "the_cell's_moment_μB": 0, "highest_filled_orbital": {"eV": -0.17, "percent_on_the_guest": 0}, "lowest_empty_orbital": {"eV": 4.27, "percent_on_the_guest": 0}}, "+2": {"is_settled": false, "nearest_atoms_Å": {"O": [1.85, 1.87, 1.88, 1.88, 1.92, 2.05]}, "largest_move_of_a_host_atom_Å": 0.3, "the_cell's_moment_μB": 1, "moment_on_the_guest_μB": 0.01, "highest_filled_orbital": {"eV": 3.06, "percent_on_the_guest": 1}, "lowest_empty_orbital": {"eV": 4.27, "percent_on_the_guest": 0}}}}, "DD-RSH-CAM": {"moments_and_shares": "Hirshfeld's and Voronoi's, in our DFT code", "by_charge": {"+3": {"is_settled": false, "nearest_atoms_Å": {"O": [1.85, 1.86, 1.86, 1.89, 1.95, 1.99]}, "largest_move_of_a_host_atom_Å": 0.3, "the_cell's_moment_μB": 0, "highest_filled_orbital": {"eV": -0.17, "percent_on_the_guest": 0}, "lowest_empty_orbital": {"eV": 5.04, "percent_on_the_guest": 0}}, "+2": {"is_settled": false, "nearest_atoms_Å": {"O": [1.84, 1.86, 1.87, 1.87, 1.9, 2.05]}, "largest_move_of_a_host_atom_Å": 0.34, "the_cell's_moment_μB": 1, "moment_on_the_guest_μB": 0.01, "highest_filled_orbital": {"eV": 3.05, "percent_on_the_guest": 1}, "lowest_empty_orbital": {"eV": 5.05, "percent_on_the_guest": 0}}}}}, "structure": {"host": {"relaxed_in": "r²SCAN", "relaxed_by": "our DFT code", "cell": {"a": 12.795, "b": 4.893, "c": 5.577, "beta": 104.55}, "sites": [["Nb", "8f", 0.1403, 0.2423, 0.2512], ["O", "4e", 0, 0.1056, 0.25], ["O", "8f", 0.1099, 0.4453, 0.9734], ["O", "8f", 0.2055, 0.07, 0.6279]], "starting_structure": "a measured one from the Crystallography Open Database"}, "defect_in_r²SCAN": {"supercell_vectors_Å": [[6.397, -7.339, 0.03], [-7.823, -2.446, 5.362], [-4.971, -7.339, -5.421]], "the_16_nearest_atoms_from_the_guest_by_charge_Å": {"+3": [["O", -0.27, 0.78, -1.63], ["O", 0.65, -1.61, -0.6], ["O", 1.63, 0.78, 0.48], ["O", -0.97, 1.42, 0.79], ["O", -1.8, -0.84, -0.01], ["O", 0.02, -0.65, 1.89], ["Nb", -1.87, -0.07, 2.19], ["Nb", 1.9, -0.05, 2.22], ["Nb", -1.12, 2.64, -0.65], ["Nb", -1.18, -2.66, -0.65], ["O", 0.71, 3.17, -0.63], ["Nb", -0.38, -0.11, -3.31], ["O", -1.37, -1.66, -2.7], ["O", -2.84, 1.56, -1.28], ["Nb", 2.45, -2.42, -0.59], ["O", 2.8, -1.61, 1.48]], "+2": [["O", -0.29, 0.76, -1.65], ["O", 1.6, 0.78, 0.45], ["O", 0.63, -1.62, -0.61], ["O", -1.01, 1.41, 0.77], ["O", -0.05, -0.69, 1.83], ["O", -1.85, -0.86, -0.05], ["Nb", -1.88, -0.09, 2.15], ["Nb", 1.87, -0.14, 2.24], ["Nb", -1.13, 2.61, -0.68], ["Nb", -1.19, -2.67, -0.68], ["O", 0.7, 3.17, -0.64], ["Nb", -0.38, -0.13, -3.33], ["O", -1.38, -1.68, -2.71], ["Nb", 2.47, 2.38, -0.59], ["Nb", 2.43, -2.44, -0.59], ["O", -2.86, 1.54, -1.3]]}}}, "notes": {"on all the methods": ["Charges from +3 to +1 were calculated, in a supercell of 70 atoms whose images lie 9.7 Å apart. There, at one mean-value k-point, away from Γ, VASP relaxed 31 defect structures with PBEsol, and then, with r²SCAN, the best at each charge that the defect held. A relaxation stops, often at its first step in the second functional, once it is predicted to gain under 4 meV more in the first or 8 meV in the second (16 after its first step), and that gain is counted. One that runs out of steps may have up to 50 meV left. The size correction (after Kumagai and Oba) uses a static permittivity of 17 to 58 by axis. Of the structures in PBEsol, 12 began from random places, at a charge of +3. Where PBEsol left other forms near the best there, the lowest few were relaxed in r²SCAN too. That stage found no clearly lower state that is counted.", "Only its likeliest places and some random ones were calculated, so a lower one may have been missed.", "A guest that takes a host atom's site, and leaves that atom between the others, can count as this defect too, but the search often misses such forms. The values aren't compared with those of the two as separate defects, which may cost less.", "Only the nearest neighbours are listed, so longer bonds may be left out.", "Every value leaves out spin–orbit coupling, which in r²SCAN hardly changes the host's gap.", "The host was relaxed with its symmetry kept. On a coarser k-mesh that both codes took, VASP's gap with the supercell's PAW files differs from our DFT code's in HSE06 by −0.085 eV (−2.1%), and in DD-RSH-CAM by −0.088 eV (−1.8%). The conduction-band bottom is set by our DFT code's gap, so depths below it from VASP's cells would change by as much against VASP's own.", "DD-RSH-CAM's share of exact exchange comes from the electronic permittivity in r²SCAN, and wasn't made self-consistent. Fitted to the screening in the random-phase approximation on r²SCAN's bands, its inverse range is 1.41 Å⁻¹.", "The search can still miss a lower structure. In 91 settled defects of a random sample, twelve further random starting structures at each charge that they held lowered the least energy at some Fermi level by over 0.1 eV in 11, in r²SCAN's first supercell. The median of those falls was 0.4 eV (17% of the gap), and the largest 1.9 eV. Counting unstable charges too, 27 of 424 states fell by over 0.1 eV. This record's values include no such further random structures.", "To scale any error here, 0.1 eV is 2.5% of this crystal's gap in HSE06. The tests and other runs of ours that the methods' notes cite mostly used earlier builds of the programs."], "on r²SCAN": ["Aligned by the mean electrostatic potential, HSE06's valence-band top lies 0.70 eV below r²SCAN's, and its conduction-band bottom 0.35 eV above r²SCAN's, whose gap is 3.01 eV with the supercell's settings. Unless it is said below, a deep level stays put while those edges move, so its depth changes by that edge's shift.", "With r²SCAN, VASP also relaxed the states that are stable or nearly so in a larger supercell, of 168 atoms whose images lie 12.8 Å apart, and corrected them likewise. That changed their energies by +0.12 eV at +3 and −0.03 eV at +2 with the electron trapped. The results include those changes, while the structures are the first cell's. Any other charge takes the change of the nearest one that was repeated without a trapped carrier. Counting from the valence-band top, the first cell alone gave (+3/+2) at 3.60 eV; (+2/+1) not settled; (+1/0) not settled. A still larger cell might move (+3/+2) and the formation energy by up to as much again, either way.", "At the level (+3/+2) the electron is localised on a single Nb (one with 6 O neighbours). Its energy is taken from the orbital that it fills, in the distorted cell with that orbital empty, since r²SCAN would spread it out, and moves with the conduction-band bottom from r²SCAN to HSE06. The level (+2/+1) isn't given: a further electron may well be held like the one before it, but this method can't show how deeply. It isn't known whether the defect can turn negative.", "At a charge of +3, it has 6 O at 1.82 to 1.99 Å. At a charge of +2 the defect has the localised electron. 70% of its orbital is on one Nb. The Nb's 6 bonds to O, of 1.94 to 2.11 Å, lengthen by between 0.00 and 0.09 Å.", "From its element at 0 K, whatever else that would form, it costs 3.64 eV less.", "At a charge of +2 the defect can capture a hole from the valence-band top, which frees 3.45 eV. The atoms then move, by 1.6 amu^½ Å in mass-weighted distance, and give 0.73 eV to phonons, so the emission peaks at 2.72 eV. That relaxation includes its change of −0.04 eV from the first supercell to the larger one in r²SCAN, since that cell changed the two charges' energies unequally. Of the first supercell's 0.77 eV, 0.35 eV is the correction for the cell's size, mostly for the ions' polarisation beyond it. The motion and its forces are only those within the cell. By the forces that set off that motion, the phonons' mean energy is 84 meV, and so the Huang–Rhys factor is 8.7. That makes the band 0.58 eV wide at half its height in the cold, and 0.61 eV at 300 K. The two states' parabolas cross 2.5 eV up, which is the classical barrier to capture without light. Any error in HSE06's gap passes into these energies. Stiff modes rule the phonons' mean energy, so the Huang–Rhys factor is a lower bound. The hole is taken from its band's edge, though by this method it first traps itself in this crystal, by 0.42 eV, which would lower the zero-phonon line by as much. In our tests of an earlier version of this method in GaN, emission peaks were 0.15 to 0.9 eV too low, or 4 to 26% of its gap.", "Whether a charge more negative than +1 is stable isn't known, since that turns on an energy that this method can't give.", "These numbers aren't settled, and are only for information. With the Fermi level at the valence-band top, the formation energy came out at −1.91 eV or less at a charge of +1 and 2.14 eV or less at 0. A bound isn't a run's energy, but that of the next charge with a weakly bound carrier added.", "O₂ is taken as no richer than at 1000 K and 1 bar, and all else is at 0 K. With the Fermi level less than 3.12 eV above the valence-band top its energy is below zero, so it would form until it had pushed the Fermi level back.", "In such a compound of Nb, HSE06's gap may be too wide as well as too narrow, and the levels' depths err with it. The edges' error also passes into the formation energies of charged states, and of those with a shallow or localised carrier.", "The chemical potentials rest on energies at 0 K in r²SCAN, by our DFT code, of the elements, the host and any competing phases, each relaxed within its symmetry and searched for lower magnetic states in small cells. Those phases were picked from lists of known and predicted crystals by earlier calculations and learned potentials' estimates, so one may have been missed. Unmeasured cells that seem to be only the host with a little of the guest weren't counted."], "on HSE06": ["Our DFT code then relaxed the perfect cell and two of the defect's structures in HSE06, on the same lattice. The perfect cell's atoms moved by up to 0.11 Å, which gained 1.05 eV, and the defect's structures were given the same moves beforehand. The valence-band top and the gap of 4.08 eV are HSE06's by our DFT code for the crystal's own cell, whose atoms were relaxed likewise, but on a k-mesh and with its symmetry kept. That widened the gap by 0.02 eV.", "At each structure's end our DFT code searched for a lower electronic state, with the net spin free. The atoms were held in that search, so it can miss a state that is lower only once they have moved. For the states that count it found none more than 0.03 eV lower.", "With r²SCAN, VASP also relaxed the states that are stable or nearly so in a larger supercell, of 168 atoms whose images lie 12.8 Å apart, and corrected them likewise. That changed their energies by +0.12 eV at +3 and −0.03 eV at +2. HSE06 wasn't run in that cell, and its energies at those charges are given the same changes. A still larger cell might move a level by up to as much again, either way. Any other charge takes the change of the nearest one that was repeated without a trapped carrier. Where its own electron is spread and not trapped, that state takes the change of the one without it.", "As the Fermi level rises through the gap, the defect's charge seems to go from +3 to +2, then +1, then 0. (+3/+2) lies 3.61 eV above the valence-band top and 0.48 eV below the conduction-band bottom. (+2/+1) isn't settled: at a charge of +1, a further electron may well be held like the one before it, but this method can't show by how much. (+1/0) isn't settled: at a charge of +1, a further electron may well be held like the one before it, but this method can't show by how much. It isn't known whether the defect can turn negative.", "Counting from the valence-band top, the study from r²SCAN's energies, in HSE06's gap of 4.06 eV on r²SCAN's structure, has (+3/+2) at 3.45 eV; (+2/+1) not settled; (+1/0) not settled. That study's energy at a charge of +2 isn't plain r²SCAN's, whose self-interaction tends to spread a carrier. The trapped electron's energy is taken from its orbital, as calculated in the same structure without that carrier. Not all of that study's levels are settled.", "At a charge of +3, it has 6 O at 1.86 to 2.00 Å. At a charge of +2, with one unpaired electron and 73% of the atoms' spin on one Nb, it has 6 O at 1.85 to 2.05 Å.", "The defect's own relaxation in HSE06 gained 0.13 eV at +3 and 0.13 eV at +2. With self-interaction taken out, the study in r²SCAN traps an electron 0.61 eV from the conduction-band bottom, at a charge of +2. Methods can differ by half an eV or more on such a carrier, even on one structure.", "At a charge of +2 the defect can capture a hole from the valence-band top, which frees 3.61 eV. The atoms then move, by 1.6 amu^½ Å in mass-weighted distance, and give 0.96 eV to phonons, so the emission peaks at 2.64 eV. Of that relaxation, 0.35 eV is the correction for the cell's size, mostly for the ions' polarisation beyond it. The motion and its forces are only those within the cell. By the forces that set off that motion, the phonons' mean energy is 87 meV, and so the Huang–Rhys factor is 11. That makes the band 0.68 eV wide at half its height in the cold, and 0.70 eV at 300 K. The two states' parabolas cross 1.8 eV up, which is the classical barrier to capture without light. Any error in HSE06's gap passes into these energies. Stiff modes rule the phonons' mean energy, so the Huang–Rhys factor is a lower bound. This hybrid's light, as it's calculated here, wasn't checked against measurement.", "In such a compound of Nb, HSE06's gap may be too wide as well as too narrow, and the levels' depths err with it."], "on DD-RSH-CAM": ["Our DFT code then relaxed the perfect cell and two of the defect's structures in DD-RSH-CAM, on the same lattice. The perfect cell's atoms moved by up to 0.15 Å, which gained 1.89 eV, and the defect's structures were given the same moves beforehand. The valence-band top and the gap of 4.82 eV are DD-RSH-CAM's by our DFT code for the crystal's own cell, whose atoms were relaxed likewise, but on a k-mesh and with its symmetry kept. That hardly changed the gap. DD-RSH-CAM's share of exact exchange falls from 100% at short range to 18% at long range, which is the inverse of the crystal's electronic permittivity, and is half way between at 0.3 Å. Where a band edge is made of d levels whose shell isn't full, DD-RSH-CAM's gap can be far too wide: by 1 to 3 eV in the monoxides from MnO to NiO (Liu et al., 2020, J. Phys.: Condens. Matter 32, 015502). In our tests it is 0.7 eV too wide in TiO₂, whose shell is empty, and in LiCoO₂, whose cobalt has no moment, it is 6.5 eV where HSE06 gives 4.2.", "At each structure's end our DFT code searched for a lower electronic state, with the net spin free. The atoms were held in that search, so it can miss a state that is lower only once they have moved. For the states that count it found none more than 0.03 eV lower.", "With r²SCAN, VASP also relaxed the states that are stable or nearly so in a larger supercell, of 168 atoms whose images lie 12.8 Å apart, and corrected them likewise. That changed their energies by +0.12 eV at +3 and −0.03 eV at +2. DD-RSH-CAM wasn't run in that cell, and its energies at those charges are given the same changes. A still larger cell might move a level by up to as much again, either way. Any other charge takes the change of the nearest one that was repeated without a trapped carrier. Where its own electron is spread and not trapped, that state takes the change of the one without it.", "As the Fermi level rises through the gap, the defect's charge seems to go from +3 to +2, then +1, then 0. (+3/+2) lies 4.03 eV above the valence-band top and 0.78 eV below the conduction-band bottom. (+2/+1) isn't settled: at a charge of +1, a further electron may well be held like the one before it, but this method can't show by how much. (+1/0) isn't settled: at a charge of +1, a further electron may well be held like the one before it, but this method can't show by how much. It isn't known whether the defect can turn negative.", "Counting from the valence-band top, the study from r²SCAN's energies, in HSE06's gap of 4.1 eV, has (+3/+2) at 3.45 eV; (+2/+1) not settled; (+1/0) not settled. That puts (+3/+2) 0.61 eV below HSE06's conduction-band bottom. That study's energy at a charge of +2 isn't plain r²SCAN's, whose self-interaction tends to spread a carrier. The trapped electron's energy is taken from its orbital, as calculated in the same structure without that carrier. Not all of that study's levels are settled.", "At a charge of +3, it has 6 O at 1.85 to 1.99 Å. At a charge of +2, with one unpaired electron and 76% of the atoms' spin on one Nb, it has 6 O at 1.84 to 2.05 Å.", "The defect's own relaxation in DD-RSH-CAM gained 0.26 eV at +3 and 0.29 eV at +2. With self-interaction taken out, the study in r²SCAN traps an electron 0.61 eV from the conduction-band bottom, at a charge of +2. Methods can differ by half an eV or more on such a carrier, even on one structure.", "At a charge of +2 the defect can capture a hole from the valence-band top, which frees 4.03 eV. The atoms then move, by 1.6 amu^½ Å in mass-weighted distance, and give 1.05 eV to phonons, so the emission peaks at 2.98 eV. Of that relaxation, 0.35 eV is the correction for the cell's size, mostly for the ions' polarisation beyond it. The motion and its forces are only those within the cell. By the forces that set off that motion, the phonons' mean energy is 88 meV, and so the Huang–Rhys factor is 12. That makes the band 0.72 eV wide at half its height in the cold, and 0.74 eV at 300 K. The two states' parabolas cross 2.1 eV up, which is the classical barrier to capture without light. Any error in DD-RSH-CAM's gap passes into these energies. Stiff modes rule the phonons' mean energy, so the Huang–Rhys factor is a lower bound. This hybrid's light, as it's calculated here, wasn't checked against measurement."]}, "run_times": ["HSE06 single point, with a search for lower states, in our DFT code, 2 runs (70 to 71 atoms): 235 to 511 s each on 8 vCPUs (Intel Xeon).", "HSE06 relaxation, with a search for lower states, in our DFT code, 3 runs (70 to 71 atoms): 240 to 864 s each on 8 vCPUs (AMD EPYC, Intel Xeon).", "HSE06 band edges of the host in our DFT code (14 atoms): 23 s on 16 vCPUs (AMD EPYC).", "HSE06 relaxation of the host's own cell in our DFT code (14 atoms): 71 s on 8 vCPUs (AMD EPYC).", "HSE06 band edges of the host in our DFT code (14 atoms): 105 s on 8 vCPUs (Intel Xeon).", "DD-RSH-CAM single point, with a search for lower states, in our DFT code, 2 runs (70 to 71 atoms): 208 to 468 s each on 8 vCPUs (AMD EPYC).", "DD-RSH-CAM relaxation, with a search for lower states, in our DFT code, 3 runs (70 to 71 atoms): 824 to 3,438 s each on 8 vCPUs (Intel Xeon).", "DD-RSH-CAM band edges of the host in our DFT code (14 atoms): 26 s on 16 vCPUs (AMD EPYC).", "DD-RSH-CAM relaxation of the host's own cell in our DFT code (14 atoms): 243 s on 8 vCPUs (Intel Xeon).", "DD-RSH-CAM band edges of the host in our DFT code (14 atoms): 176 s on 8 vCPUs (Intel Xeon).", "HSE06 single point of a reference in our DFT code (1 atoms): 11 s on 8 vCPUs (AMD EPYC).", "r²SCAN single point, with a search for lower states, in our DFT code, 3 runs (70 to 71 atoms): 58 to 83 s each on 8 vCPUs (AMD EPYC, Intel Xeon).", "r²SCAN single point of a reference in our DFT code (1 atoms): 3 s on 8 vCPUs (AMD EPYC)."]}